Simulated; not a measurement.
{"formula": "ZnAs", "space_group": "Pbca", "property": "point defect", "of": {"defect": "Zn vacancy"}, "method": {"name": "r²SCAN supercell at one k-point, searched from several starting structures in PBEsol, corrected for its size, and set against HSE06's band edges", "program": "VASP 6.6.1, with our DFT code for the band edges and the permittivity, and pydefect 0.10.1 for the correction"}, "notes": ["Charges from +2 to −2 were calculated, in a supercell of 64 atoms whose images lie 11.4 Å apart. There, at one mean-value k-point, away from Γ, VASP relaxed eight defect structures with PBEsol, and then, with r²SCAN, the best at each charge that the defect held. A relaxation stops, often at its first step in the second functional, once it is predicted to gain under 4 meV more in the first or 8 meV in the second, and that gain is counted. One that runs out of steps may have up to 50 meV left. The size correction (after Kumagai and Oba) uses a static permittivity of 21 to 25 by axis.", "Two or more of the vacancy's holes can bond the anions around it in many ways, and the search began from few of those. In our tests on cations' vacancies a wider one lowered some states by over 1 eV, and changed the stable charges of 25 of 38, mostly by adding a positive one low in the gap. So at the charges that hold that many holes the energy may be too high, and a stable charge or a level may be missing or wrong."], "values": {"host_band_gap_eV": 0.9, "stable_charges": [0, -1, -2], "further_charges_may_be_stable": true, "transition_levels": [{"charges": "0/-1", "above_valence_band_eV": 0.01, "below_conduction_band_eV": 0.9, "kind": "shallow acceptor"}, {"charges": "-1/-2", "above_valence_band_eV": 0.03, "below_conduction_band_eV": 0.87, "kind": "shallow acceptor"}], "formation_energy_with_fermi_level_at_valence_band_top_eV": {"0": 1.35, "-1": 1.36, "-2": 1.39}, "formation_energy_with_fermi_level_in_mid_gap_eV": 0.49, "growth_for_these_energies": {"favours_the_defect": "most", "chemical_potentials_from_elements_at_0_K_eV": {"Zn": -0.22}, "in_equilibrium_with": ["the phases into which the crystal would decompose, in its place", "solid Zn₃As₂ from the Materials Project", "solid ZnAs₂ from the Materials Project"]}}, "structure": {"cell": {"a": 5.676, "b": 7.24, "c": 7.563}, "sites": [["Zn", "8c", 0.0361, 0.1149, 0.1333], ["As", "8c", 0.1367, 0.5738, 0.8991]], "relaxed_in": "r²SCAN", "starting_structure": "a measured one from the Crystallography Open Database"}, "ground_state": {"method": "r²SCAN", "program": "our DFT code", "energy_above_hull_meV_per_atom": 23, "magnetic_order": "none"}, "notes_on_the_results": {"notes": ["Aligned by the mean electrostatic potential, HSE06's valence-band top lies 0.16 eV below r²SCAN's, and its conduction-band bottom 0.13 eV above r²SCAN's, whose gap is 0.61 eV with the supercell's settings. Unless it is said below, a deep level stays put while those edges move, so its depth changes by that edge's shift.", "The level (0/−1) is shallow: no deeper state of its hole was found by a search that began in PBEsol, and a hydrogen-like model with a calculated band mass of 0.32 free-electron masses binds it by under 0.01 eV. The level (−1/−2) is shallow: no deeper state of its hole was found by a search that began in PBEsol, and a hydrogen-like model with a calculated band mass of 0.32 free-electron masses binds it by roughly 0.033 eV.", "At a charge of −2, its 4 nearest As (at first 2.47 to 2.66 Å away) move by under 0.05 Å on average, and its nearest Zn (at first 2.65 Å away) moves about 0.45 Å inwards.", "These energies put the crystal 23 meV per atom above its competing phases of other formulas, which is within the functional's error, so it is taken as level with them, which narrows the chemical potentials' range or fixes them.", "With the Fermi level less than 0.21 eV below the conduction-band bottom its energy is below zero, so it would form until it had pushed the Fermi level back.", "The remaining notes are on the crystal's structure and ground state.", "At its size, the gap in r²SCAN is typically 20 to 40% too narrow, by our tests, and can be under half the real one."], "on_the_method": {"known_error": "This sort of defect wasn't checked systematically, but donors' levels deeper than 0.1 eV were 0.4 eV from measured ones on average, and anion vacancies' 0.6 eV; formation energies were 0.5 eV off for Schottky and Frenkel pairs, nearly all in halides, and a like calculation of neutral oxygen vacancies was 0.8 eV off."}}, "run_times": {"this_property": ["Our DFT code, r²SCAN single point (16 atoms, 36 k-points): 6 s on 4 vCPUs (Intel Xeon 6975P-C).", "Our DFT code, HSE06 single point with band energies (16 atoms, 54 k-points, bands at 7 k-points): 4.7 min on 16 vCPUs (AMD EPYC).", "Our DFT code, r²SCAN single point with band energies (16 atoms, 64 k-points, bands at 4 k-points): 10 s on 4 vCPUs (Intel Xeon 6975P-C).", "Our DFT code, r²SCAN DFPT Γ-point phonons, permittivity and Born charges with their ground state (16 atoms, 72 k-points, 336-point k-mesh for the density and further k-points of its own for the field's response): 9 s on one H100 GPU.", "pydefect, finite-size charge corrections, 7 runs: 2 to 3 s each on 4 vCPUs (AMD EPYC), summing to 15 s.", "Its runs, timed or not, include those on the perfect crystal, and any on an element, but not those behind its hull of competing phases."]}}